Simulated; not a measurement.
{"formula": "Ga4BiAs3", "space_group": "Amm2", "property": "plasma frequency and Fermi velocity", "method": {"name": "r²SCAN+rVV10", "program": "The DFT code and BoltzTraP2 26.3.1", "known_error": "In our tests on 28 metals, its plasma frequencies missed the measured ones by 13% in the median and were mostly too high, most of all in the magnets Fe and FeSn, at 1.7 and 2.6 times the measured."}, "caution": "Some of these results are doubtful; see the notes after them.", "values": {"plasma_frequency_eV": null, "rms_fermi_velocity_1e5_m_per_s": null, "resistivity_times_mean_free_path_1e-16_ohm_m2": null}, "structure": {"cell": {"a": 4.104, "b": 8.231, "c": 11.665}, "sites": [["Ga", "2a", 0, 0, 0], ["Ga", "2a", 0, 0, 0.4841], ["Ga", "4e", 0.5, 0.2371, 0.2298], ["Bi", "2b", 0.5, 0, 0.8603], ["As", "2b", 0.5, 0, 0.3599], ["As", "4d", 0, 0.2495, 0.6109]], "relaxed_in": "r²SCAN+rVV10", "starting_structure": "a calculated one from the Alexandria database"}, "ground_state": {"method": "r²SCAN+rVV10", "program": "dft", "energy_above_hull_meV_per_atom": 61, "magnetic_order": "none"}, "notes_on_the_results": {"notes": ["BoltzTraP2 interpolated the bands from 9826 irreducible k-points. The sums over the Fermi surface are at 300 K, without spin–orbit coupling. The plasma frequency is Drude's, unscreened. All electrons are taken to have one mean free path λ, which isn't calculated. Correlations that make electrons heavier are left out. The figures below failed a check, so they are only a guide, and aren't given as values.", "The plasma frequency is 0.45 eV along a, 0.34 along c and 0.28 along b, with a root mean square of 0.36. The root-mean-square velocity is 3.63 × 10⁵ m/s.", "The resistivity times λ is 969 × 10⁻¹⁶ Ω m² along a, 1800 along c and 2600 along b, with a harmonic mean of 1500. A product of over 999 isn't given as a value, since it is only rough, and the k-mesh's noise can make it far too low.", "With under 0.02 states per eV and atom at the Fermi level the sums are unsure, since the k-meshes may miss or misjudge such small pockets of carriers. The valence and conduction bands overlap by next to nothing, if at all, so the number of carriers depends strongly on the temperature.", "The remaining notes are on the crystal's structure and ground state.", "The ground state's bands, in r²SCAN+rVV10, touch or overlap only slightly, and that functional can close a real gap."]}, "run_times": {"this_property": ["r²SCAN+rVV10 single point with band energies, 15 runs (8 atoms, 240 k-points): from 10 s (bands at 74 k-points) to 1.7 min (bands at 2,456 k-points) on 16 vCPUs (AMD EPYC), summing to 11 min.", "BoltzTraP2, band interpolation and Boltzmann transport, 4 runs (8 atoms, 5 bands): from 2 s (74 irreducible k-points) to 10 s (1,233 irreducible k-points) on 4 vCPUs (AMD EPYC), summing to 18 s.", "BoltzTraP2, band interpolation and Boltzmann transport, 2 runs (8 atoms, 5 bands): 33 s (3,372 irreducible k-points) and 5.8 min (9,826 irreducible k-points) on 32 vCPUs (Intel Xeon).", "Together these used 6.4 vCPU-hours."]}}